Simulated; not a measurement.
{"formula": "Cu2Ga2TeS3", "space_group": "C2", "property": "lattice thermal conductivity", "of": {"temperature_K": 300}, "method": {"name": "the phonons' Boltzmann equation with three-phonon, four-phonon and isotope scattering, and wave-like tunnelling between branches, on forces from r²SCAN", "program": "The DFT code, phono3py 4.13 and FourPhonon 1.3, with our own scripts for the force constants", "known_error": "In our test of r²SCAN near 300 K on 44 crystals that are bonded in three dimensions, it lay typically 13% above single crystals' measured values and 50% above polycrystals', and one in ten was off by a factor of 2."}, "notes": ["Te and S are ordered here on sites with like surroundings, over which a real sample may mix them at random. The conductivity is the ordered model's. Scattering by disorder is left out, so the disordered alloy's may be several times lower, above all where it mixes unlike masses.", "The conductivity is a mean over directions, for the perfect lattice as it is at 0 K, whether or not that survives to this temperature.", "The force constants were fitted to the forces in 178 randomly displaced supercells, with Born charges found by perturbation theory with r²SCAN.", "The strongest bonds set the cubic forces' share, which says little of a loosely held atom.", "The carriers' medians are weighted by the heat that each mode carries, and that of the free path needn't be the product of the other two. These medians follow whichever modes still carry the heat, so more scattering can raise them.", "Branches are counted from the lowest at each wavevector.", "The phonons' mesh has 1,430 wavevectors, and a listed mode's share of the heat is that of all its equivalent wavevectors together. The modes nearest Γ also stand for the longer waves that the mesh misses, so their shares, and those of the lowest frequencies, depend on the mesh.", "Tunnelling between branches is in the conductivity, and is left out of the shares of the heat and of the medians.", "The grains' walls are taken to scatter every phonon. The values by axis within one grain have the bulk crystal's tunnelling.", "Wavevectors q are in the reciprocal axes of the conventional cell.", "The values leave out spin–orbit coupling.", "The remaining notes are on the crystal's structure and ground state.", "r²SCAN puts Cu's and Ag's filled d levels too high, so such a compound's gap is typically 0.6 to 1.1 eV too narrow, and can close."], "values": {"conductivity_W_per_m_K": 7.8, "conductivity_by_axis_W_per_m_K": {"a": 8.4, "b": 6.9, "c": 8.1}, "isotopically_pure_conductivity_W_per_m_K": 7.9, "conductivity_in_100_nm_grains_W_per_m_K": 3.2, "conductivity_by_axis_within_one_100_nm_grain_W_per_m_K": {"a": 3.3, "b": 3.0, "c": 3.2}, "frequency_below_which_heat_is_carried_in_100_nm_grains_cm-1": {"50%": 49, "90%": 112}, "percent_of_heat_by_the_lowest_three_branches_in_100_nm_grains": 84, "lattice_thermal_diffusivity_mm2_per_s": 4.2, "isochoric_heat_capacity_MJ_per_m3_K": 1.85, "heat_carriers": {"median_free_path_nm": 190, "median_speed_km_per_s": 2.6, "median_lifetime_ps": 65, "percent_of_heat_capacity_that_carries_half_the_heat": 0.43}, "frequency_below_which_heat_is_carried_cm-1": {"50%": 36, "90%": 61}, "percent_of_heat_by_frequency_cm-1": {"0 to 20": 18, "20 to 30": 17, "30 to 40": 24, "40 to 50": 15, "50 to 60": 14, "60 to 70": 4, "70 to 80": 1, "80 to 90": 1, "90 to 100": 1, "over 100": 5}, "percent_of_heat_by_branch": {"1": 40, "2": 32, "3": 21, "4": 0, "5": 0, "6": 0, "7 to 24": 5}, "modes_that_carry_the_most_heat": [{"branch": 3, "at": "q = (0, 1/13, 0)", "equivalent_wavevectors": 2, "frequency_cm-1": 22, "speed_km_per_s": 4.5, "lifetime_ps": 210, "percent_of_heat": 2.9}, {"branch": 1, "at": "q = (0, 0, 1/11)", "equivalent_wavevectors": 2, "frequency_cm-1": 15, "speed_km_per_s": 3.1, "lifetime_ps": 310, "percent_of_heat": 2.7}, {"branch": 3, "at": "q = (1/5, 0, 0)", "equivalent_wavevectors": 2, "frequency_cm-1": 28, "speed_km_per_s": 4.4, "lifetime_ps": 140, "percent_of_heat": 2.5}, {"branch": 3, "at": "q = (1/5, 1/13, 0)", "equivalent_wavevectors": 4, "frequency_cm-1": 38, "speed_km_per_s": 4.7, "lifetime_ps": 68, "percent_of_heat": 2.1}, {"branch": 3, "at": "q = (0, 0, 1/11)", "equivalent_wavevectors": 2, "frequency_cm-1": 30, "speed_km_per_s": 4.9, "lifetime_ps": 94, "percent_of_heat": 2.0}, {"branch": 1, "at": "q = (1/5, 0, 0)", "equivalent_wavevectors": 2, "frequency_cm-1": 17, "speed_km_per_s": 2.8, "lifetime_ps": 280, "percent_of_heat": 2.0}, {"branch": 1, "at": "q = (0, 1/13, 1/11)", "equivalent_wavevectors": 4, "frequency_cm-1": 17, "speed_km_per_s": 2.3, "lifetime_ps": 250, "percent_of_heat": 2.0}, {"branch": 1, "at": "q = (1/5, 0, −1/11)", "equivalent_wavevectors": 2, "frequency_cm-1": 14, "speed_km_per_s": 2.8, "lifetime_ps": 260, "percent_of_heat": 1.8}], "heat_capacity_weighted_anharmonic_linewidth_percent_of_frequency": 2.7, "cubic_forces_at_classical_thermal_displacements_percent_of_harmonic": 21, "four_phonon_percent_of_heat_carrying_phonons_scattering": 12, "tunnelling_percent_of_conductivity": 1}, "structure": {"cell": {"a": 12.141, "b": 5.484, "c": 5.513, "beta": 116.31}, "sites": [["Cu", "4c", 0.1382, 0, 0.8629], ["Ga", "4c", 0.1301, 0.5417, 0.3961], ["Te", "2a", 0, 0.2593, 0], ["S", "2b", 0, 0.78, 0.5], ["S", "4c", 0.25, 0.2769, 0.746]], "relaxed_in": "r²SCAN", "starting_structure": "a calculated one from the Open Quantum Materials Database"}, "ground_state": {"method": "r²SCAN", "program": "dft", "energy_above_hull_meV_per_atom": 42, "magnetic_order": "none"}, "notes_on_the_results": {"notes": ["The conductivity would be 14% higher without four-phonon scattering, and 1% lower in the relaxation-time approximation.", "Our own correction for the longest sound waves, which phono3py's mesh samples poorly, gives 16% of the conductivity.", "Tunnelling isn't calculated again for the mean values without four-phonon scattering, with one isotope of each element and in grains, but is held at 0.12 W/(m K).", "By the fitted force constants, the lowest optical mode at Γ is 72 cm⁻¹, with 60% of its kinetic energy on Cu, 17% on Te, 13% on Ga and 10% on S; and the lowest mode of the waves that double the cell, at q = (1/2, 1/2, 1/2), is 58 cm⁻¹, with 45% of its kinetic energy on Te, 38% on Cu and 11% on Ga.", "A separate calculation of its harmonic spectrum, by frozen waves, found no imaginary mode at its own wavevectors."]}, "run_times": {"this_property": ["Drawing of randomly displaced supercells: 1 s on 4 vCPUs (AMD EPYC).", "r²SCAN single point, 74 runs: from 9 s (40 atoms, 9 k-points) to 28 s (40 atoms, 24 k-points) on 16 vCPUs (AMD EPYC), summing to 17 min.", "r²SCAN single point, 108 runs: from 18 s (24 atoms, 9 k-points) to 33 s (40 atoms, 2×2×2 k-mesh) on 4 vCPUs (AMD EPYC), summing to 46 min.", "r²SCAN DFPT permittivity and Born charges with their ground state (8 atoms, 128 k-points, 432-point k-mesh for the density and further k-points of its own for the field's response): 2.0 min on 16 vCPUs (AMD EPYC).", "phono3py and FourPhonon, phonon Boltzmann transport with three-phonon scattering and randomly sampled four-phonon processes, after a fit of force constants to given forces (8 atoms, 1,430 three-phonon q-points): 4.5 min on 16 vCPUs (Intel Xeon).", "Together these used 9.4 vCPU-hours."]}}